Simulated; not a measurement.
{"formula": "MgMoTeO6", "space_group": "P2_12_12", "property": "point defect", "of": {"defect": "interstitial H"}, "method": {"name": "HSE06 supercell at one k-point, with the atoms held where r²SCAN+rVV10 left them after a search in PBEsol, and corrected for its size, with a higher spin's energy counted from its closed shell's by a second code", "program": "VASP 6.6.1, with our DFT code for the band gap and the permittivities, our DFT code for the energy of a higher spin against its closed shell, and pydefect 0.10.1 for the correction", "known_error": "This sort of defect wasn't checked systematically, but donors' levels deeper than 0.1 eV were 0.3 eV from measured ones on average, and anion vacancies' 0.5 eV. None of those checks against measurement had a state whose energy was counted from its closed shell's by a second code, as one is here."}, "notes": ["Charges from +1 to −1 were calculated, in a supercell of 72 atoms whose images lie 10.3 Å apart. There, at one mean-value k-point, away from Γ, VASP relaxed eleven defect structures with PBEsol, and then, with r²SCAN+rVV10, the best at each charge that the defect held. A relaxation stops, often at its first step in the second functional, once it is predicted to gain under 4 meV more in the first or 8 meV in the second, and that gain is counted. One that runs out of steps may have up to 50 meV left. The size correction (after Kumagai and Oba) uses a static permittivity of 6 to 21 by axis.", "The remaining notes are on the crystal's structure and ground state.", "In a wide-gap oxide of Ti, V, Nb, Ta, Mo or W, the gap in r²SCAN+rVV10 is typically 0 to 15% below the measured edge of absorption, by our tests."], "caution": "Some of these results are doubtful; see the notes after them.", "values": {"host_band_gap_eV": 4.19, "stable_charges": [1, 0, -1], "transition_levels": [{"charges": "+1/0", "above_valence_band_eV": 2.63, "below_conduction_band_eV": 1.56}, {"charges": "0/-1", "above_valence_band_eV": 4.0, "below_conduction_band_eV": 0.19}]}, "structure": {"cell": {"a": 5.02, "b": 5.255, "c": 8.816}, "sites": [["Mg", "2a", 0, 0, 0.0317], ["Mo", "2b", 0, 0.5, 0.6889], ["Te", "2b", 0, 0.5, 0.2465], ["O", "4c", 0.1492, 0.2831, 0.5721], ["O", "4c", 0.2233, 0.671, 0.1065], ["O", "4c", 0.2346, 0.1733, 0.2068]], "relaxed_in": "r²SCAN+rVV10", "starting_structure": "a measured one from the Crystallography Open Database"}, "ground_state": {"method": "r²SCAN+rVV10", "program": "our DFT code", "energy_above_hull_meV_per_atom": 11, "magnetic_order": "none"}, "notes_on_the_results": {"notes": ["VASP then ran HSE06 on four of the defect's structures and on the perfect cell, with the atoms held. Those are the states that were stable in r²SCAN or might become so, and the hybrid hasn't tested any other charge. The valence-band top is the perfect cell's highest level, moved by r²SCAN's step from its k-point to the true top, and the gap of 4.2 eV is HSE06's by our DFT code. These values leave out spin–orbit coupling, which narrows the ground state's gap by 0.03 eV.", "As the Fermi level rises through the gap, the defect's charge goes from +1 to 0, then −1. (+1/0) lies 2.63 eV above the valence-band top and 1.56 eV below the conduction-band bottom. (0/−1) lies 4.00 eV above the valence-band top and 0.19 eV below the conduction-band bottom.", "At a charge of +1, it has 1 O at 1.02 Å. At a charge of 0, with one unpaired electron and 84% of the atoms' spin on one Mo, it has 1 O at 0.98 Å. At a charge of −1, with two unpaired electrons and 76% of the atoms' spin on one Mo, it has 1 O at 0.98 Å.", "Where a closed shell's last filled and first empty orbitals lay close in energy and were at least partly localised, our DFT code relaxed it in r²SCAN+rVV10 both without spin and as a triplet. For the charge of −1, where they lay 0.13 eV apart, the triplet was then relaxed in VASP too, and there it lies 0.30 eV lower than the closed shell, and so takes its place. Our DFT code then ran HSE06 on both spins, each held at its own structure in r²SCAN+rVV10. The higher spin's energy is VASP's for the closed shell plus our DFT code's difference, and its atoms' spins are our DFT code's, by Hirshfeld's partition. In HSE06 the triplet at −1 is 0.50 eV lower than the closed shell, and takes its place. No state with opposed spins and no net moment was sought.", "At a charge of −1, HSE06 leaves a force of 1.0 eV/Å, net of any in the perfect cell, on an atom, so that state might gain up to some tenths of an eV by relaxing.", "In r²SCAN+rVV10 the lowest state at a charge of −1 came from the proton's own structure, and lies 0.61 eV below the best from the other starting structures. From +1 to that state the H stays bonded to O, and the highest filled orbital then has its largest share, 57%, on one Mo.", "Each charge's spin was chosen at a k-point that splits degenerate levels, and in PBEsol unless another came close there or a triplet was run as above, so a higher one may be the true one. Only its likeliest places were calculated, so a lower one may have been missed. Only the nearest neighbours are listed, so longer bonds may be left out.", "In the study in r²SCAN, the last electron at a charge of −1 is bound hardly more deeply, if at all, than one that traps itself in the perfect crystal, which gains 0.62 eV with its self-interaction avoided. So it may belong or pass to the host, and that charge may not be stable. In such a compound of Mo, HSE06's gap may be too wide as well as too narrow, and the levels' depths err with it."]}, "run_times": {"this_property": ["Our DFT code, r²SCAN single point, 2 runs (18 atoms): 19 s (48 k-points) and 27 s (150 k-points) on 4 vCPUs (AMD EPYC).", "Our DFT code, r²SCAN single point with band energies (18 atoms, 48 k-points, bands at 72 k-points): 12 s on 16 vCPUs (AMD EPYC).", "Our DFT code, r²SCAN single point with band energies, 3 runs (18 atoms): from 19 s (48 k-points, bands at 27 k-points) to 22 s (72 k-points, bands at 4 k-points) on 4 vCPUs (AMD EPYC), summing to 63 s.", "Our DFT code, HSE06 single point with band energies (18 atoms, 24 k-points, bands at 6 k-points): 81 s on 16 vCPUs (AMD EPYC).", "Our DFT code, r²SCAN DFPT Γ-point phonons, permittivity and Born charges with their ground state (18 atoms, 48 k-points, further k-points of its own for the field's response): 58 s on 16 vCPUs (AMD EPYC).", "pydefect, finite-size charge corrections, 18 runs: 2 to 4 s each on 4 vCPUs (AMD EPYC), summing to 42 s.", "Our DFT code, r²SCAN+rVV10 relaxation of a supercell's atoms, to compare its spins, 2 runs (73 atoms, 1 k-point): 2.9 min (3 steps) and 11 min (spin-polarised, 7 steps) on 4 vCPUs (Intel Xeon).", "Our DFT code, HSE06 single point of a supercell, to compare its spins, 2 runs (73 atoms, 1 k-point): 1.9 min and 3.2 min (spin-polarised) on 4 vCPUs (Intel Xeon).", "Its runs, timed or not, include those on the perfect crystal, and the semilocal search for the defect's structures."]}}